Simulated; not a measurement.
{"formula": "Ag2AuZnGa", "space_group": "P2_1/m", "property": "orbital make-up of the electronic states", "method": {"name": "r²SCAN, with Löwdin's projections of the states", "program": "our DFT code", "known_error": "In our tests on 61 crystals, our DFT code and VASP agreed within 0.05 eV on a centre and 1 point on a share nine times in ten, but another choice of orbitals often changes a share by 10 to 60% of itself, and typically moves a centre by 0.1 eV, or by 0.3 for an early metal's d and 0.7 for a metal's p."}, "notes": ["Our DFT code projects the states on free atoms' orbitals, made orthogonal by Löwdin's method, and our own script averages over energy, so counts and shares are approximate.", "A shell's centre is the mean energy of the middle 80% of its filled states, over all its element's atoms, and its marks are the means around their 10% and 90% points. Its count includes its share of the bonds, so a formally empty shell has one too.", "In our tests against measurement (in arXiv:1505.05245 and arXiv:2007.11150), r²SCAN put the d states of Zn and Cd 1.6 to 3.2 eV too high.", "Energies are from the Fermi level, and states are counted down to −12 eV, or −17 for Zn 3d, Ga 4s and Ga 4p. A shell may have gaps between its marks, so its centre is a mean and needn't be a level. Weight in a distant band can pull a mark far out, and the centre too.", "Densities of states are of both spins, and are converged to about 5%, except beside narrow peaks and in dips. Those at the Fermi level are averaged over about 0.1 eV, so beside a steep edge they take in its tail.", "These states are calculated without spin–orbit coupling, which would split Au 5d."], "caution": "Some of these results are doubtful; see the notes after them.", "structure": {"cell": {"a": 4.965, "b": 4.601, "c": 7.563, "beta": 108.24}, "sites": [["Ag", "2e", 0.1688, 0.25, 0.496], ["Ag", "2e", 0.7455, 0.25, 0.6993], ["Au", "2e", 0.3384, 0.25, 0.9017], ["Zn", "2e", 0.575, 0.25, 0.3001], ["Ga", "2e", 0.9642, 0.25, 0.107]], "relaxed_in": "r²SCAN", "starting_structure": "a calculated one from the Alexandria database"}, "values": {"filled_shells": {"Ag 4d": {"electrons_per_atom": 9.8, "centre_eV": -5.2, "lower_mark_eV": -6.6, "upper_mark_eV": -3.9}, "Au 5d": {"electrons_per_atom": 9.7, "centre_eV": -5.07, "lower_mark_eV": -6.7, "upper_mark_eV": -3.4}, "Zn 3d": {"electrons_per_atom": 10.0, "centre_eV": -7.82, "lower_mark_eV": -8.0, "upper_mark_eV": -7.1}, "Ga 4s": {"electrons_per_atom": 1.4, "centre_eV": -6.43, "lower_mark_eV": -10.0, "upper_mark_eV": -1.1}, "Ga 4p": {"electrons_per_atom": 2.6, "centre_eV": -4.13, "lower_mark_eV": -8.1, "upper_mark_eV": -0.7}}, "states_at_the_fermi_level_per_eV_per_atom": 0.27, "mean_states_per_eV_per_atom_in_ranges_from_the_fermi_level": {"−1.5 to 0 eV": 0.28, "−0.3 to 0 eV": 0.27, "0 to 0.3 eV": 0.29, "0 to 1.5 eV": 0.24}, "shares_at_the_fermi_level_percent": {"Ga 4p": 25, "Ga 4s": 12, "Ag 4d": 7, "Au 5d": 6, "the rest": 50}, "states_at_the_fermi_level_per_eV_per_atom_of_its_element": {"Ag 4d": 0.046, "Au 5d": 0.086, "Zn 3d": 0.005, "Ga 4s": 0.16, "Ga 4p": 0.33}}, "ground_state": {"method": "r²SCAN", "program": "our DFT code", "energy_above_hull_meV_per_atom": 72, "magnetic_order": "none"}, "notes_on_the_results": {"notes": ["Within 1.5 eV of the Fermi level the density of states, per eV and atom and averaged over about 0.1 eV, is highest (0.31) at −1.45 eV. Within 1.5 eV of the Fermi level it is lowest (0.19) at the upper end of that range.", "The rest of the states lies in shells that aren't named, such as most elements' outer s, or in no orbital, as between the atoms. At the Fermi level it is so large that the named shells are a poor description. Most metals' empty p shells aren't projected on, so their neighbours' counts and shares take in part of that weight."]}, "run_times": {"this_property": ["Our DFT code, r²SCAN single point with density of states (10 atoms, 320 k-points, 1,764-point k-mesh for the density of states): 40 s on 16 vCPUs (AMD EPYC)."]}}